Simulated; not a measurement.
{"reaction": "AlCl2(NHiPr) → AlHCl2 + HN=CMe2", "what": "β-Hydride elimination from NHiPr in dichloro(isopropylamido)aluminium, in the gas", "ligands": {"NHiPr": "isopropylamido"}, "about": "Each species is calculated as one uncharged molecule in vacuum, in its lowest form found, whatever its form in a real solid, liquid or vapour. Molecules are chosen to fill series, and some have never been made.", "series": ["β-Hydride elimination from NHiPr in MCl2(NHiPr), in the gas", "β-Hydride elimination from X in AlCl2X, in the gas"], "method": {"program": "The DFT code, in Gaussian basis sets, with all electrons and scalar relativity (X2C).", "structures": "Shapes, conformers and spins were searched with the learned potential OrbMol-v2. The lowest few of each spin were then relaxed in PBE0-D3(BJ), which also gave the harmonic vibrations. That used x2c-TZVPPall on C and H, and the energies' basis on other atoms.", "energies": "Single points on those structures, each with a search for lower electronic states, in x2c-TZVPPall (quadruple zeta from K on) with added diffuse functions, and with no counterpoise correction. Open shells are unrestricted, and so is a singlet where that lowers it. Each species has the spin that is lowest in ωB97M-V, which is the main method. ωB97M(2) is a double hybrid.", "CCSD(T)": "On restricted Hartree–Fock orbitals, in x2c-TZVPPall, plus MP2's change on going to x2c-QZVPPall with added diffuse functions. Hf to Hg instead have cc-pwCVTZ-PP and cc-pwCVQZ-PP, with core potentials. The valence is correlated, with any shells just under it, and the rest is frozen. It isn't extrapolated to a complete basis.", "thermal_terms": "An ideal gas at 1 bar, of rigid rotors with PBE0-D3(BJ)'s unscaled harmonic vibrations. The entropy of modes under about 100 cm⁻¹ is damped by Grimme's formula. Only one conformer counts, so entropies and free energies of floppy molecules are rough. All the methods share these terms, and the spin–orbit shift.", "charges_and_bond_orders": "Intrinsic charges and spin populations come from the DFT code's own form of intrinsic atomic orbitals, and bond orders are Wiberg–Mayer indices in similar orbitals.", "spin_orbit_coupling": "Only degenerate radicals' first-order lowering is counted, from their PBE0 orbitals, or for a free atom from the DFT code's built-in PBE atom."}, "check_against_measurements": "This kind of step is unchecked, as the check had no such case. On 16 measured enthalpies of reductive elimination (of H2, CH4, SiH4 or a halogen, mostly from groups 13 and 14), ωB97M-V is off by a mean of 11 kJ/mol (3.7%), and passes the marks that were set beforehand.", "check_of_the_search": "Of 139 random reactions that were searched again, with 2.5 times the effort and other random starts, 0 of 263 species and 2 of 32 saddles came out over 4 kJ/mol lower. The largest fall in a barrier was 41 kJ/mol (13%). The reaction enthalpies moved by a mean of 0.1 kJ/mol (0.04%). That leaves out 1 whose repeat hadn't ended.", "products_less_reactants": {"enthalpy_at_298_K_kJ_per_mol": {"ωB97M-V": 169.7, "PBE0-D3(BJ)": 176.3, "r²SCAN-D4": 172.9, "ωB97M(2)": 171.4, "CCSD(T)": 171.5}, "agreement": "The 5 values agree on its sign. They span 7 kJ/mol, or 4% of ωB97M-V's.", "its_parts_kJ_per_mol": {"ωB97M-V electronic energy": 188.2, "spin–orbit shift": 0.0, "PBE0-D3(BJ) zero-point energy": -19.9, "heating to 298 K": 1.3}, "PBE0-D3(BJ)_entropy_at_298_K_J_per_mol_K": 175, "ωB97M-V_Gibbs_energy_at_1_bar_kJ_per_mol": {"298 K": 118, "500 K": 80, "700 K": 43}, "D3(BJ)_dispersion's_part_of_PBE0's_value_kJ_per_mol": 10.9}, "barrier": {"path": "One step, in the reactant's spin, in which a hydrogen moves from the ligand's β carbon to the centre, through a four-membered ring. No other mechanism was searched, and one may be faster.", "search": "It's the lowest found in 16 tries with the learned potential OrbMol-v2, refined in PBE0-D3(BJ). Only the potential's own saddle, which lies close by, was followed downhill to both sides.", "check_against_measurements": "This reaction counts as unchecked, as the check had too few cases like it. A check on 9 measured activation energies (of β-hydride elimination from alkyls of B, Al and Ga, and of the decay of SiH4, Si2H6 and GeH4) missed its marks, as only 5 gave a saddle in PBE0. With ωB97M-V added for such saddles, 9 of the same cases give one, and ωB97M-V is off by a mean of 10 kJ/mol (6.3%), and most on Si2H6, whose saddle lies under its products. Its changes between like molecules are 83% off, and too few are clear for a verdict.", "notes": ["In enthalpy the saddle lies below the separate products, so parting those takes more than this barrier."], "from_the_separate_reactants_to_the_saddle_without_tunnelling": {"enthalpy_at_298_K_kJ_per_mol": {"ωB97M-V": 127.8, "PBE0-D3(BJ)": 120.4, "r²SCAN-D4": 110.9, "ωB97M(2)": 132.8, "CCSD(T)": 134.8}, "agreement": "The 5 values agree on its sign. They span 24 kJ/mol, or 19% of ωB97M-V's.", "its_parts_kJ_per_mol": {"ωB97M-V electronic energy": 142.8, "spin–orbit shift": 0.0, "PBE0-D3(BJ) zero-point energy": -13.2, "heating to 298 K": -1.7}, "PBE0-D3(BJ)_entropy_at_298_K_J_per_mol_K": -8, "ωB97M-V_Gibbs_energy_at_1_bar_kJ_per_mol": {"298 K": 130, "500 K": 131, "700 K": 131}, "D3(BJ)_dispersion's_part_of_PBE0's_value_kJ_per_mol": -3.9}, "saddle_in_PBE0-D3(BJ)": {"imaginary_wavenumber_cm⁻¹": 568, "breaking": [{"bond": "C–H", "length_Å": 1.738, "order": 0.27}, {"bond": "Al–N", "length_Å": 1.898, "order": 0.49}], "forming": [{"bond": "Al–H", "length_Å": 1.679, "order": 0.48}], "moving_hydrogen's_intrinsic_charge_e": -0.21, "centre's_intrinsic_charge_e": 0.99, "atoms_Å": "Al 0.000 0.000 0.000; Cl -1.833 0.207 1.002; Cl 0.159 0.555 -2.026; C 3.056 -1.369 0.595; C 1.838 -0.708 1.152; C 1.312 -1.249 2.446; N 1.575 0.587 0.883; H 3.909 -1.044 1.201; H 2.989 -2.453 0.658; H 3.232 -1.072 -0.438; H 0.640 -1.539 0.206; H 0.353 -0.803 2.706; H 1.226 -2.333 2.425; H 2.034 -0.963 3.219; H 2.212 0.954 0.182"}}, "rates": {"method": "Transition-state theory for this one path, with no tunnelling or recrossing. It's capped where the step or its reverse would outrun the collisions of hard spheres 5 Å across. It's the forward rate alone, in the high-pressure limit, so a small molecule at a reactor's pressure can be far slower, and a surface far faster. The rates aren't checked against measurements, and an error of 10 kJ/mol changes one 8-fold at 300 °C. The methods share their entropies, whose error can be tenfold too, and isn't in the spread.", "200 °C": {"log10_of_the_rate_per_s": {"ωB97M-V": -1.4, "PBE0-D3(BJ)": -0.6, "r²SCAN-D4": 0.1, "ωB97M(2)": -2.0, "CCSD(T)": -2.2}, "spread_across_methods_in_powers_of_ten": 2.3, "in_ωB97M-V": {"set_by": "the saddle", "ΔH_kJ_per_mol": 127, "log10_of_the_prefactor_of_exp(−ΔH/RT)_per_s": 12.6}}, "300 °C": {"log10_of_the_rate_per_s": {"ωB97M-V": 1.1, "PBE0-D3(BJ)": 1.8, "r²SCAN-D4": 2.7, "ωB97M(2)": 0.7, "CCSD(T)": 0.5}, "spread_across_methods_in_powers_of_ten": 2.2, "in_ωB97M-V": {"set_by": "the saddle", "ΔH_kJ_per_mol": 127, "log10_of_the_prefactor_of_exp(−ΔH/RT)_per_s": 12.7}}, "400 °C": {"log10_of_the_rate_per_s": {"ωB97M-V": 3.0, "PBE0-D3(BJ)": 3.6, "r²SCAN-D4": 4.3, "ωB97M(2)": 2.6, "CCSD(T)": 2.4}, "spread_across_methods_in_powers_of_ten": 1.9, "in_ωB97M-V": {"set_by": "the saddle", "ΔH_kJ_per_mol": 127, "log10_of_the_prefactor_of_exp(−ΔH/RT)_per_s": 12.8}}}, "species": [{"species": "AlCl2(NHiPr)", "name": "dichloro(isopropylamido)aluminium", "formula": "C3H8AlCl2N", "spin": "singlet", "starts_relaxed": {"by the learned potential": 32, "by DFT, until clearly higher": 2}, "in_PBE0-D3(BJ)": {"bonds_to_the_centre": [{"ligand": "Cl", "count": 2, "distances_Å": {"Al–Cl": 2.083}, "bond_order": 0.94, "relaxed_force_constant_N_per_m": 267, "ligand's_intrinsic_charge_e": -0.37}, {"ligand": "NHiPr", "count": 1, "distances_Å": {"Al–N": 1.746}, "bond_order": 0.94, "relaxed_force_constant_N_per_m": 429, "ligand's_intrinsic_charge_e": -0.35}], "angles_degrees": {"Cl–Al–Cl": [120], "Cl–Al–N": [120]}, "centre's_charge_e": {"intrinsic": 1.09, "Bader": 2.41}, "dipole_moment_D": 2.46, "highest_filled_level_eV": -7.29, "orbital_gap_eV": 6.4, "zero_point_energy_kJ_per_mol": 300.1, "entropy_at_298_K_J_per_mol_K": 410, "strongest_harmonic_infrared_bands_[cm⁻¹,km/mol]": [[536, 71], [611, 174], [1149, 79], [1198, 95], [1433, 69]], "atoms_Å": "Al 0.000 0.000 0.000; Cl -0.750 1.944 -0.007; Cl -0.851 -1.448 -1.233; C 3.472 -1.616 0.812; C 2.003 -1.707 1.195; C 1.832 -2.243 2.608; N 1.340 -0.419 1.037; H 3.994 -0.917 1.472; H 3.962 -2.588 0.899; H 3.585 -1.262 -0.213; H 1.513 -2.403 0.505; H 0.776 -2.335 2.863; H 2.303 -3.222 2.718; H 2.296 -1.565 3.331; H 1.743 0.290 1.634"}}, {"species": "AlHCl2", "name": "dichlorohydridoaluminium", "formula": "HAlCl2", "spin": "singlet", "starts_relaxed": {"by the learned potential": 16, "by DFT, until clearly higher": 3}, "in_PBE0-D3(BJ)": {"bonds_to_the_centre": [{"ligand": "H", "count": 1, "distances_Å": {"Al–H": 1.561}, "bond_order": 0.88, "relaxed_force_constant_N_per_m": 231, "ligand's_intrinsic_charge_e": -0.23}, {"ligand": "Cl", "count": 2, "distances_Å": {"Al–Cl": 2.081}, "bond_order": 0.97, "relaxed_force_constant_N_per_m": 269, "ligand's_intrinsic_charge_e": -0.36}], "angles_degrees": {"Cl–Al–Cl": [118], "Cl–Al–H": [121]}, "centre's_charge_e": {"intrinsic": 0.96, "Bader": 2.33}, "dipole_moment_D": 1.05, "highest_filled_level_eV": -9.34, "orbital_gap_eV": 7.85, "zero_point_energy_kJ_per_mol": 25.9, "entropy_at_298_K_J_per_mol_K": 289, "strongest_harmonic_infrared_bands_[cm⁻¹,km/mol]": [[450, 102], [481, 42], [583, 36], [655, 290], [2009, 100]], "atoms_Å": "Al 0.000 0.000 0.000; H 0.319 0.929 -1.214; Cl 1.432 -0.376 1.463; Cl -1.868 -0.896 0.199"}}, {"species": "HN=CMe2", "name": "2-propanimine", "formula": "C3H7N", "smiles": "CC(C)=N", "spin": "singlet"}], "run_times": ["search over shapes, conformers and spins, with the learned potential OrbMol-v2, 3 runs (4 to 15 atoms): 21 to 108 s each on 4 vCPUs (AMD EPYC).", "PBE0-D3(BJ) relaxations and vibrations, in the DFT code (15 atoms): 142 s on 8 vCPUs (AMD EPYC).", "single points in four functionals, with PBE0's charges and bond orders, in the DFT code, 2 runs (15 atoms): 82 to 101 s each on 8 vCPUs (AMD EPYC).", "PBE0-D3(BJ) relaxations and vibrations, in the DFT code, 2 runs (4 to 11 atoms): 34 to 48 s each on 4 vCPUs (AMD EPYC).", "single points in four functionals, with PBE0's charges and bond orders, in the DFT code, 2 runs (4 to 11 atoms): 25 to 56 s each on 4 vCPUs (AMD EPYC).", "CCSD(T) in a triple-zeta basis, and MP2 in a quadruple-zeta one, in the DFT code, 2 runs (15 atoms): 123 to 160 s each on 16 vCPUs (AMD EPYC).", "CCSD(T) in a triple-zeta basis, and MP2 in a quadruple-zeta one, in the DFT code (4 atoms): 13 s on 4 vCPUs (AMD EPYC).", "CCSD(T) in a triple-zeta basis, and MP2 in a quadruple-zeta one, in the DFT code (11 atoms): 25 s on 8 vCPUs (AMD EPYC).", "search for the saddle point, with the learned potential OrbMol-v2 (15 atoms): 144 s on 4 vCPUs (AMD EPYC).", "PBE0-D3(BJ) saddle search and vibrations, in the DFT code (15 atoms): 95 s on 8 vCPUs (AMD EPYC)."]}